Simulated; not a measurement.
{"material": "amorphous SiO₂/largely crystalline HfO₂ with an oxide layer of Ga, at 10.9×10¹⁴ cations/cm²", "family": "thinner and thicker dipole layers between amorphous silica and largely crystalline hafnia", "design": {"dopant": "Ga", "codopant": null, "share": 50, "cations": 12}, "added_cations_1e14_per_cm2": {"Ga": 10.88}, "method": "Learned potentials made this structure. NEP89 quenched the two films, and PET-MAD relaxed them, and then, with every mass set to 25 u, melted the middle of the stack at 5000 K, held it at 3200 K for 4.5 ps, cooled it to 1400 K in 9 ps and then to 100 K, and relaxed it. r²SCAN at 500 eV (PAW, Γ point, dipole correction) then relaxed it for up to 12 steps, towards 0.12 eV/Å. Atoms tagged 0 stayed where the potentials put them, and those tagged 2 moved as one body. The undoped stacks' and crystalline oxides' values were calculated beforehand in the DFT code, with the same PAW files. A threshold shift is the vacuum step of a blank, which is the same stack with a layer of HfO₂, less this stack's. The blank's layer has as many cations as this one. What HSE06 adds to the blank is taken from a blank with eight. No cell was tested for whether bonds still join the silica to the hafnia.", "check_against_measurements": "At this dose the method failed its check. With La, Al and Y, mean shifts from the blank were 0.37 V off, where predicting no shift gives 0.29, though the three came out in the measured order. From the stack with no layer, which wasn't the check's zero, they were 0.20 V off. The measured values were interpolated or scaled from other doses, and the other elements and quantities are unchecked at this one. No measured shift was compared for Ga.", "limits": "There is no silicon channel, gate metal or fixed charge, and the layer was put at the interface by hand. The potentials have no explicit long-range electrostatics. PET-MAD's energies favour large dipoles more than r²SCAN's do, so it probably exaggerates differences between layers. The slab's free faces can set its gap. The melt's height is fixed by an assumed volume for each oxide, which the added thickness mostly repeats.", "note": "This is one small glass. Its step scatters from glass to glass by 0.6 to 1.2 V, depending on the layer, so only the mean of many is a prediction. A state's shares are as the DFT code divides it among the atoms, and another division would give other shares.", "zero_of_the_shifts": "The blank only adds HfO₂ to HfO₂, which should shift nothing, yet its vacuum step lies 0.41 ± 0.05 V from that of the stack with no layer, for an unknown cause. So the zero of these shifts is unsure by about that much, and those from the blank were mostly more negative than the measured ones.", "threshold_shift_of_all_cells_V": {"mean": 0.132, "standard_error": 0.076, "cells": 128, "mean_from_the_stack_with_no_layer": 0.542}, "r2SCAN": {"vacuum_step_hafnia_less_silica_eV": -2.094, "slab_gap_eV": 3.718, "highest_filled_state_shares": {"Si": 0.03, "O": 0.95, "Hf": 0.0, "Ga": 0.02}, "lowest_empty_state_shares": {"Si": 0.02, "O": 0.59, "Hf": 0.12, "Ga": 0.27}, "threshold_shift_V": 0.641, "largest_force_left_eV_per_angstrom": 0.072, "dopants": {"Ga": {"effective_coordination_number": 4.14, "oxygen_bond_angstrom": 1.872, "share_of_its_oxygens_on_Si": 0.29, "share_of_its_oxygens_on_Hf": 0.69}}, "Si_O_Si_bridges": 42, "oxygens_on_one_Si": 12, "O_O_bonds": 0}, "structure_from_the_learned_potentials": {"cell_angstrom": [10.5, 10.5, 30.0], "elements": "Si O Si O O O O O O Si O O Si O O O Si O O O Si O O O Si O O O O O Si O Si Si Si Si Si Si O O O O O Si Si O O O Si O O Si O Si Si O O Si O Si O O O O Si O O O O O Si O O O O Hf O O O O Hf O O Hf O Hf Hf O O O O O Hf O Hf O Hf O Hf Hf Hf O Hf O Hf O Hf O Hf O O Hf O O Hf O Hf O O O O O O Hf Hf Hf Hf O O O O Hf O O O O O O O O O Hf O O O O Ga O O Ga Ga Ga Ga O Ga Ga O O Ga O O Ga O O O Ga Ga Ga O O O O O O", "tags": "110101100111101110000000111110101111000111001001001010011001101110010001122221121222121211112112111212122211222112112211121112211222222211112212111111111111111111111111111111", "positions_angstrom": [[8.907, 4.924, 15.091], [7.934, 0.637, 12.94], [9.562, 9.841, 6.636], [0.277, 9.036, 11.78], [8.583, 8.67, 6.028], [8.38, 3.376, 14.877], [10.134, 3.7, 11.774], [3.155, 3.699, 8.191], [9.185, 4.072, 5.931], [1.234, 7.719, 11.651], [1.549, 1.916, 12.332], [10.032, 1.104, 10.946], [7.757, 8.666, 9.718], [2.905, 9.26, 7.924], [3.871, 9.878, 10.236], [5.528, 3.498, 9.927], [2.555, 9.292, 9.517], [1.441, 1.63, 7.626], [7.373, 2.01, 6.11], [2.531, 6.176, 7.641], [7.741, 3.559, 6.562], [5.068, 5.57, 7.92], [2.299, 7.861, 5.7], [6.284, 1.317, 8.382], [0.492, 2.39, 11.216], [1.281, 2.9, 9.907], [9.215, 9.352, 9.757], [3.64, 5.397, 10.064], [5.538, 0.546, 11.88], [8.574, 0.166, 7.653], [5.288, 9.73, 10.975], [7.752, 3.458, 8.218], [2.505, 7.548, 14.55], [6.751, 2.62, 9.276], [4.854, 4.657, 10.896], [6.896, 1.471, 11.997], [7.122, 0.737, 7.126], [2.515, 6.272, 6.023], [0.587, 4.054, 7.646], [3.363, 8.88, 14.911], [6.514, 2.838, 12.742], [2.115, 7.903, 10.285], [2.121, 0.061, 5.722], [1.067, 1.28, 6.058], [6.458, 7.117, 11.819], [4.037, 5.784, 5.546], [10.129, 0.573, 5.723], [1.266, 10.25, 9.696], [3.575, 5.255, 8.475], [0.416, 9.106, 7.148], [5.991, 5.768, 11.099], [7.108, 8.424, 6.727], [9.497, 5.487, 13.708], [5.492, 5.781, 6.36], [1.964, 9.177, 6.597], [6.554, 9.707, 9.972], [5.336, 8.32, 11.793], [1.657, 3.068, 8.363], [7.347, 8.009, 8.286], [0.103, 5.041, 12.567], [7.742, 7.602, 10.939], [6.373, 9.893, 6.567], [2.156, 7.634, 12.967], [0.398, 6.311, 11.618], [10.409, 10.078, 10.567], [0.985, 2.749, 5.348], [1.237, 5.369, 5.475], [7.492, 1.942, 10.554], [6.233, 7.219, 6.094], [6.572, 4.59, 6.034], [0.334, 4.105, 6.046], [6.798, 6.759, 13.332], [7.564, 4.062, 20.912], [2.506, 8.158, 22.831], [0.742, 3.224, 24.646], [4.254, 7.044, 23.118], [6.0, 5.638, 22.632], [4.179, 4.325, 20.685], [4.252, 6.855, 20.3], [7.759, 0.417, 24.583], [6.014, 0.206, 20.527], [4.25, 3.228, 24.644], [0.749, 0.415, 24.589], [4.248, 1.793, 23.12], [6.018, 4.017, 19.046], [0.754, 7.041, 23.124], [7.766, 2.812, 19.408], [7.746, 3.227, 24.642], [1.822, 6.479, 18.646], [1.004, 6.843, 21.024], [2.384, 9.066, 19.064], [4.279, 3.536, 17.446], [9.497, 4.377, 24.219], [8.651, 8.437, 17.041], [6.175, 5.416, 20.528], [2.493, 0.381, 22.634], [4.266, 2.788, 19.382], [9.714, 3.691, 18.994], [9.369, 2.451, 16.581], [2.496, 4.376, 24.219], [4.715, 9.862, 15.879], [5.998, 2.909, 22.824], [0.685, 8.098, 19.534], [4.247, 5.668, 24.586], [0.744, 1.791, 23.117], [4.261, 8.476, 24.646], [0.295, 5.168, 18.153], [6.757, 9.287, 19.391], [5.999, 4.378, 24.213], [7.754, 8.477, 24.644], [6.005, 8.161, 22.823], [7.847, 7.713, 18.974], [4.332, 9.546, 20.561], [9.497, 5.637, 22.638], [6.151, 4.701, 17.128], [5.946, 1.592, 19.1], [9.507, 9.629, 24.215], [9.508, 8.159, 22.831], [4.269, 1.502, 21.051], [7.656, 3.432, 17.323], [7.517, 6.944, 20.831], [0.759, 8.474, 24.652], [6.485, 9.16, 15.055], [2.589, 5.633, 20.45], [2.554, 0.081, 20.544], [7.75, 1.793, 23.113], [6.007, 9.626, 24.214], [9.721, 6.69, 18.752], [4.745, 8.857, 17.512], [6.002, 0.384, 22.632], [7.745, 5.669, 24.591], [7.754, 7.044, 23.118], [4.251, 0.417, 24.588], [2.496, 2.905, 22.834], [9.503, 0.384, 22.628], [2.491, 5.633, 22.636], [4.175, 4.23, 12.276], [8.971, 1.333, 18.378], [0.762, 2.298, 17.46], [6.481, 6.36, 18.365], [0.748, 5.666, 24.596], [2.506, 9.626, 24.22], [7.924, 1.197, 20.862], [9.496, 2.911, 22.826], [0.406, 1.775, 15.098], [9.401, 9.33, 19.399], [4.145, 8.35, 19.133], [3.242, 0.85, 16.299], [3.438, 6.242, 14.788], [1.439, 0.887, 16.441], [7.453, 7.558, 14.771], [4.199, 2.502, 15.925], [10.213, 8.495, 15.79], [1.722, 4.13, 19.422], [3.377, 4.767, 13.768], [0.856, 2.489, 19.298], [8.495, 0.689, 15.973], [0.53, 1.561, 20.838], [7.952, 10.25, 14.48], [0.8, 9.564, 20.961], [2.599, 1.544, 19.153], [9.025, 10.18, 17.606], [5.623, 1.384, 15.368], [5.548, 4.097, 15.303], [3.054, 3.17, 14.695], [9.679, 0.166, 20.762], [1.462, 2.685, 13.925], [6.576, 2.818, 14.498], [1.405, 4.562, 13.441], [10.05, 4.633, 16.272], [0.355, 9.921, 16.87], [7.775, 5.933, 15.739], [8.99, 8.65, 14.42], [1.127, 7.451, 15.449]]}, "structure_after_r2SCAN": {"cell_angstrom": [10.5, 10.5, 30.0], "elements": "Si O Si O O O O O O Si O O Si O O O Si O O O Si O O O Si O O O O O Si O Si Si Si Si Si Si O O O O O Si Si O O O Si O O Si O Si Si O O Si O Si O O O O Si O O O O O Si O O O O Hf O O O O Hf O O Hf O Hf Hf O O O O O Hf O Hf O Hf O Hf Hf Hf O Hf O Hf O Hf O Hf O O Hf O O Hf O Hf O O O O O O Hf Hf Hf Hf O O O O Hf O O O O O O O O O Hf O O O O Ga O O Ga Ga Ga Ga O Ga Ga O O Ga O O Ga O O O Ga Ga Ga O O O O O O", "tags": "110101100111101110000000111110101111000111001001001010011001101110010001122221121222121211112112111212122211222112112211121112211222222211112212111111111111111111111111111111", "positions_angstrom": [[9.289, 5.011, 15.116], [8.106, 0.63, 12.933], [9.562, 9.841, 6.636], [0.389, 8.981, 11.772], [8.583, 8.67, 6.028], [8.79, 3.454, 14.878], [10.342, 3.675, 11.887], [3.155, 3.699, 8.191], [9.185, 4.072, 5.931], [1.438, 7.735, 11.68], [1.779, 1.885, 12.306], [10.162, 1.068, 11.04], [7.876, 8.68, 9.683], [2.905, 9.26, 7.924], [4.047, 9.916, 10.188], [5.6, 3.502, 9.938], [2.695, 9.332, 9.53], [1.441, 1.63, 7.626], [7.373, 2.01, 6.11], [2.531, 6.176, 7.641], [7.741, 3.559, 6.562], [5.068, 5.57, 7.92], [2.299, 7.861, 5.7], [6.284, 1.317, 8.382], [0.64, 2.352, 11.266], [1.31, 2.896, 9.911], [9.352, 9.348, 9.721], [3.686, 5.383, 10.068], [5.68, 0.594, 11.9], [8.574, 0.166, 7.653], [5.445, 9.781, 10.976], [7.752, 3.458, 8.218], [2.771, 7.617, 14.587], [6.794, 2.606, 9.277], [4.944, 4.684, 10.871], [7.063, 1.488, 12.007], [7.122, 0.737, 7.126], [2.515, 6.272, 6.023], [0.587, 4.054, 7.646], [3.648, 8.93, 14.975], [6.772, 2.872, 12.768], [2.326, 7.946, 10.331], [2.121, 0.061, 5.722], [1.067, 1.28, 6.058], [6.598, 7.148, 11.793], [4.037, 5.784, 5.546], [10.129, 0.573, 5.723], [1.404, 10.274, 9.757], [3.575, 5.255, 8.475], [0.416, 9.106, 7.148], [6.046, 5.831, 11.078], [7.108, 8.424, 6.727], [9.83, 5.594, 13.724], [5.492, 5.781, 6.36], [1.964, 9.177, 6.597], [6.731, 9.765, 10.001], [5.5, 8.374, 11.803], [1.657, 3.068, 8.363], [7.347, 8.009, 8.286], [0.385, 5.036, 12.589], [7.871, 7.602, 10.888], [6.373, 9.893, 6.567], [2.331, 7.74, 13.027], [0.712, 6.271, 11.611], [10.528, 10.054, 10.585], [0.985, 2.749, 5.348], [1.237, 5.369, 5.475], [7.592, 1.944, 10.531], [6.233, 7.219, 6.094], [6.572, 4.59, 6.034], [0.334, 4.105, 6.046], [7.024, 6.794, 13.294], [8.109, 4.238, 20.914], [3.06, 8.336, 22.854], [1.297, 3.403, 24.669], [4.809, 7.222, 23.14], [6.554, 5.816, 22.655], [4.69, 4.504, 20.699], [4.765, 7.036, 20.332], [8.313, 0.596, 24.606], [6.549, 0.371, 20.547], [4.805, 3.407, 24.667], [1.303, 0.594, 24.612], [4.803, 1.971, 23.142], [6.517, 4.16, 19.077], [1.309, 7.22, 23.147], [8.285, 2.975, 19.411], [8.301, 3.405, 24.665], [2.334, 6.649, 18.655], [1.548, 7.038, 21.045], [2.906, 9.243, 19.091], [4.757, 3.621, 17.48], [10.051, 4.555, 24.242], [9.067, 8.57, 17.098], [6.71, 5.571, 20.547], [3.047, 0.559, 22.657], [4.79, 2.942, 19.425], [10.219, 3.856, 18.976], [9.828, 2.541, 16.568], [3.051, 4.554, 24.242], [5.076, 9.925, 15.85], [6.553, 3.087, 22.847], [1.206, 8.269, 19.537], [4.801, 5.846, 24.608], [1.299, 1.969, 23.14], [4.815, 8.654, 24.669], [0.795, 5.341, 18.134], [7.253, 9.434, 19.412], [6.554, 4.556, 24.236], [8.308, 8.655, 24.667], [6.559, 8.339, 22.845], [8.341, 7.849, 19.008], [4.858, 9.728, 20.575], [10.052, 5.815, 22.661], [6.615, 4.803, 17.151], [6.468, 1.74, 19.123], [10.062, 9.807, 24.238], [10.062, 8.337, 22.853], [4.815, 1.672, 21.081], [8.124, 3.554, 17.333], [8.055, 7.109, 20.874], [1.314, 8.652, 24.674], [6.828, 9.194, 15.034], [3.106, 5.81, 20.456], [3.075, 0.252, 20.565], [8.304, 1.971, 23.136], [6.562, 9.804, 24.237], [10.236, 6.849, 18.765], [5.218, 8.964, 17.504], [6.556, 0.562, 22.655], [8.3, 5.848, 24.614], [8.309, 7.222, 23.141], [4.806, 0.596, 24.61], [3.05, 3.083, 22.857], [10.057, 0.562, 22.65], [3.045, 5.811, 22.659], [4.344, 4.224, 12.278], [9.442, 1.477, 18.38], [1.226, 2.393, 17.476], [7.006, 6.474, 18.423], [1.303, 5.844, 24.619], [3.06, 9.805, 24.242], [8.464, 1.37, 20.888], [10.051, 3.089, 22.848], [0.817, 1.826, 15.124], [9.903, 9.491, 19.443], [4.667, 8.522, 19.159], [3.669, 0.937, 16.323], [3.698, 6.302, 14.774], [1.871, 0.964, 16.466], [7.8, 7.607, 14.66], [4.627, 2.601, 15.935], [10.544, 8.589, 15.831], [2.202, 4.312, 19.435], [3.628, 4.824, 13.776], [1.371, 2.664, 19.296], [8.897, 0.775, 15.987], [1.06, 1.741, 20.852], [8.269, 10.332, 14.52], [1.327, 9.739, 20.973], [3.116, 1.717, 19.188], [9.47, 10.308, 17.65], [6.024, 1.429, 15.379], [5.975, 4.137, 15.352], [3.408, 3.22, 14.726], [10.22, 0.341, 20.783], [1.856, 2.675, 13.889], [6.99, 2.867, 14.51], [1.689, 4.549, 13.458], [10.447, 4.744, 16.281], [0.773, 10.006, 16.887], [8.139, 6.022, 15.725], [9.328, 8.726, 14.44], [1.429, 7.485, 15.542]]}, "run_times": ["melt and quench of 2 cells with the learned potential PET-MAD, 64 runs (174 atoms): 2,351 to 6,699 s each on 4 vCPUs (AMD EPYC, Intel Xeon).", "r²SCAN relaxation, 128 runs (174 atoms): 99 to 1,350 s each on 16 vCPUs (AMD EPYC, Intel Xeon).", "HSE06 single point, 4 runs (174 atoms): 418 to 975 s each on 16 vCPUs (AMD EPYC, Intel Xeon)."]}